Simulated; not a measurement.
{"formula": "SnIrO4", "space_group": "Cmmm", "property": "optical response and colour of a metal", "method": {"name": "r²SCAN", "program": "dft", "known_error": "In our tests on 21 metals, its reflectance near 633 nm missed the measured one by 4 percentage points in the median, but by 19 to 28 in copper, TiN and AuAl₂, and in an earlier test by 38 in VN."}, "notes": ["The spectrum is that of independent particles, without local fields or spin–orbit coupling. The free electrons' damping isn't calculated, but taken as 0.1 eV. The transitions between bands are smeared by 0.1 eV, and their lifetimes, which would smooth peaks and dips, are left out.", "A reflectance is a flat surface's at normal incidence, and the colour is that of its mirror reflection in daylight. They and ε are means over polarisations. The film is free-standing and has that mean ε, and the sunlight is AM1.5G. The sphere is far smaller than the wavelength, and a value for a range is a mean over photon energy.", "These are the figures of the magnetic order that is given, and can change much with that order. The plasma energy and colour can be far off if the moments are false.", "The remaining notes are on the crystal's structure and ground state.", "Without a U, r²SCAN can turn an insulating oxide or halide with moments into a metal.", "The magnetic orders were compared without spin–orbit coupling, which is strong on Ir, and can change which is lowest.", "r²SCAN can give a metal moments that are too large, or that the real one lacks, and can choose the wrong order."], "caution": "Some of these results are doubtful; see the notes after them.", "values": {"unscreened_plasma_energy_of_free_electrons_eV": null, "polarisation_of_plasmon_and_onset": "none, as they are those of the mean ε", "lowest_plasmon_eV": null, "interband_onset_eV": null, "reflectance_percent": {"450 nm": 21, "550 nm": 18, "633 nm": 14, "650 nm": 13}, "permittivity_at_633_nm": {"ε1": 4.8, "ε2": 0.31}, "interband_ε2": {"0.5 eV": 13, "0.75 eV": 8.6, "1 eV": 3.2, "1.25 eV": 1.6, "1.5 eV": 0.85, "2 eV": 0.28, "3 eV": 3.1, "5 eV": 3.6}, "colour_CIELAB": {"L*": 49, "a*": -5, "b*": -8, "C*": 9}, "sunlight_absorbed_by_an_opaque_piece_percent": 79, "daylight_through_a_10_nm_film_percent": 89, "width_of_hyperbolic_range_eV": null, "absorption_of_a_small_sphere_in_water_um2_per_um3": {"400 to 700 nm": 3.9, "700 to 1350 nm": 8.8}, "mean_interband_ε2_from_800_to_2500_nm": 4.4}, "structure": {"cell": {"a": 6.565, "b": 6.562, "c": 3.196}, "sites": [["Sn", "2a", 0, 0, 0], ["Ir", "2c", 0.5, 0, 0.5], ["O", "4g", 0.3161, 0, 0], ["O", "4j", 0, 0.1966, 0.5]], "relaxed_in": "r²SCAN", "starting_structure": "a calculated one from the Open Quantum Materials Database"}, "ground_state": {"method": "r²SCAN", "program": "dft", "energy_above_hull_meV_per_atom": 94, "magnetic_order": "antiferromagnetic"}, "notes_on_the_results": {"notes": ["In this method it is a semimetal, whose few free carriers depend on how the Fermi level is smeared. Their plasma energy comes out about 1.0 eV (0.6 along a, 0.6 along b and 1.5 along c), which is too rough to count as a value, and the plasmon gets none either.", "Up to 8 eV, the mean ε₂ of the transitions between bands has local peaks of 3.1 at 3.0 eV and 6.6 at 6.5 eV. It is already over 1 at 0.3 eV, the lowest energy that is looked at, so no onset is given. But it falls under 1 higher up. Counting only energies below 5 eV, it stays there longest from 1.47 eV, and that stretch ends at 2.45 eV.", "At 633 nm, depending on the polarisation, it reflects 15% along a, 15% along b and 12% along c, a contrast of 4 points by the unrounded values.", "Between 0.5 and 5 eV, a small sphere of it in water absorbs with its most prominent peak at 1.01 eV, where its cross-section for each volume is 26 μm² per μm³ and ε is −3.4 + 2.0i for the polarisation that absorbs most. The sphere's plasmon needs ε₁ near −3.5 and a small ε₂.", "From 0.46 eV to 0.71 eV the crystal is hyperbolic: ε₁ is negative for one polarisation and positive for another, and in both larger in size than ε₂. The loss matters least at 0.64 eV, where ε is 7.6 + 4.4i along a, 10 + 7.8i along b and −21 + 9.9i along c. Its lower end is set by the negative ε₁, and just beyond it ε is −47 + 50i along c. Its upper end is set by the positive ε₁, and just beyond it ε is 14 + 15i at 38° from b.", "The order of its spins splits polarisations that the structure makes alike, so its contrast between polarisations and any hyperbolic range may owe something to that order, and aren't given as values.", "The remaining notes are on the crystal's structure and ground state.", "Spin–orbit coupling takes the ground state's density of states at the Fermi level from 0.14 to 0.25 per eV per atom."]}, "run_times": {"this_property": ["r²SCAN single point with independent-particle optics (12 atoms, 640 k-points, 56 empty bands, spin-polarised): 2.0 h on 16 vCPUs (AMD EPYC)."]}}